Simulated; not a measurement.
{"series": "IrO(CH2CHCHCH2)* → IrO* + CH2CHCHCH2*, on the clean faces of conductors", "what_changes": "the face", "about": "These values are gathered from the members' own records, and the series may have further members that aren't given here. A pair of members is compared in the methods that have both. The methods disagree on it if two put it in opposite orders, each by more than any stated margin, and it's otherwise too close to tell if one is within that margin. Signs are counted likewise. A percentage is null where the mean size is within the margin. Agreement between methods doesn't show that they're right.", "quantities": [{"quantity": "the reaction's energy, in eV", "methods_and_checks": ["Plane-wave PAW DFT. rev-vdW-DF2 made the structures and vibrations, from starts that learned potentials proposed, and r²SCAN+rVV10, optB88-vdW and RPBE are single points on those structures. optB88-vdW is close kin to rev-vdW-DF2, so their agreement shows little, and RPBE has no dispersion, so it binds large fragments too weakly. A star marks what is adsorbed. Each fragment is alone in its cell on a clean face, where a film that grows is crowded and rough. Energies are electronic, with no zero-point energy unless they say so. Against 9 binding energies of H, O and small molecules on Ru, Rh and Ir, derived from measurements, the mean absolute error was 0.33 eV (29% of the mean size) in rev-vdW-DF2, 0.49 (43%) in r²SCAN+rVV10, 0.33 (29%) in optB88-vdW and 0.29 (25%) in RPBE. In rev-vdW-DF2, all of them were too strong. RPBE's error is mostly that of NH₃ and two alkanes, which it binds too weakly or not at all. In rev-vdW-DF2, 7 differences between them of over 0.2 eV (0.61 on average) were 25% off, and 100% had the right sign. So rev-vdW-DF2 missed our pass mark (0.2 eV and 25%, with differences under 50% off and 85% right in sign). Trends between faces are barely tested. No measured case had a halogen, a precursor or a large ligand, or was on Mo or a compound. In all 26 whole reactions that were checked against tabulated enthalpies (of metal halides, carbonyls and RuO₄), all four methods put the way from the gaseous precursor to the film too far uphill, by a mean 1.6 to 1.9 eV a molecule (47% to 57% of the mean size). Their spread doesn't show this error, and how it's shared among the steps is unknown."], "members": [{"member": "Ir(100)", "rev-vdW-DF2": -1.1, "r²SCAN+rVV10": -1.14, "optB88-vdW": -1.11, "RPBE": -1.34}, {"member": "Ir(111)", "rev-vdW-DF2": -0.57, "r²SCAN+rVV10": -0.51, "optB88-vdW": -0.54, "RPBE": -0.64}, {"member": "Ir(211)", "rev-vdW-DF2": -0.78, "r²SCAN+rVV10": -0.81, "optB88-vdW": -0.77, "RPBE": -1.03}], "agreement": {"margin": 0.05, "all methods but RPBE": {"on_each_member's_sign": {"agree": 3, "disagree": 0}, "on_each_pair's_order": {"agree": 3, "disagree": 0}}, "all methods": {"on_each_member's_sign": {"agree": 3, "disagree": 0}, "on_each_pair's_order": {"agree": 3, "disagree": 0}}, "r²SCAN+rVV10 against rev-vdW-DF2": {"on_each_member's_sign": {"agree": 3, "disagree": 0}, "on_each_pair's_order": {"agree": 3, "disagree": 0}, "mean_difference": -0.00333, "mean_absolute_difference_as_percent_of_the_mean_size": 5.3, "mean_absolute_difference_in_changes_between_members_as_percent_of_their_mean_size": 18.9}, "optB88-vdW against rev-vdW-DF2": {"on_each_member's_sign": {"agree": 3, "disagree": 0}, "on_each_pair's_order": {"agree": 3, "disagree": 0}, "mean_difference": 0.01, "mean_absolute_difference_as_percent_of_the_mean_size": 2.0, "mean_absolute_difference_in_changes_between_members_as_percent_of_their_mean_size": 7.5}, "RPBE against rev-vdW-DF2": {"on_each_member's_sign": {"agree": 3, "disagree": 0}, "on_each_pair's_order": {"agree": 3, "disagree": 0}, "mean_difference": -0.187, "mean_absolute_difference_as_percent_of_the_mean_size": 22.9, "mean_absolute_difference_in_changes_between_members_as_percent_of_their_mean_size": 34.0}}}, {"quantity": "the barrier, as the rise from the reactants to the highest of them, the top and the products, in eV", "methods_and_checks": ["Plane-wave PAW DFT. rev-vdW-DF2 made the structures and vibrations, from starts that learned potentials proposed, and r²SCAN+rVV10, optB88-vdW and RPBE are single points on those structures. optB88-vdW is close kin to rev-vdW-DF2, so their agreement shows little, and RPBE has no dispersion, so it binds large fragments too weakly. A star marks what is adsorbed. Each fragment is alone in its cell on a clean face, where a film that grows is crowded and rough. Energies are electronic, with no zero-point energy unless they say so. Against 15 barriers of small molecules on Ru, Rh, Ir and NiAl, derived from measurements (three are those of functionals that match molecular beams, one of them RPBE), the mean absolute error was 0.41 eV (46% of the mean size) in rev-vdW-DF2, 0.50 (55%) in r²SCAN+rVV10, 0.35 (39%) in optB88-vdW and 0.16 (18%) in RPBE. On average rev-vdW-DF2 put the 7 from the gas 0.56 eV (77%) too low, the 5 splittings on the surface 0.29 eV (31%) too low and the 3 recombinations 0.28 eV (22%) too high. In rev-vdW-DF2, 29 differences between them of over 0.2 eV (0.87 on average) were 58% off, and 86% had the right sign. So rev-vdW-DF2 missed our pass mark (0.2 eV and 25%, with differences under 50% off and 85% right in sign). RPBE met it. Trends between faces are barely tested. No measured case had a halogen, a precursor or a large ligand, or was on Mo or a silicide. In all 26 whole reactions that were checked against tabulated enthalpies (of metal halides, carbonyls and RuO₄), all four methods put the way from the gaseous precursor to the film too far uphill, by a mean 1.6 to 1.9 eV a molecule (47% to 57% of the mean size). Their spread doesn't show this error, and how it's shared among the steps is unknown."], "members": [{"member": "Ir(100)", "note": "On the lowest proposed path DFT couldn't converge this step's saddle, so the barrier is only an estimate, which may be too high or too low. The top moves an atom of the slab by 0.81 Å, so it doesn't simply lie on the face as that was cut.", "r²SCAN+rVV10": 0.95, "optB88-vdW": 0.95, "RPBE": 1.13}, {"member": "Ir(111)", "rev-vdW-DF2": 0.49, "r²SCAN+rVV10": 0.56, "optB88-vdW": 0.62, "RPBE": 0.57}, {"member": "Ir(211)", "rev-vdW-DF2": 0.5, "r²SCAN+rVV10": 0.48, "optB88-vdW": 0.5, "RPBE": 0.49}]}]}